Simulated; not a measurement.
{"formula": "Rb2AgMnBr5", "space_group": "Cmc2_1", "property": "relaxed structure and formation energy", "method": {"name": "r²SCAN+U+rVV10 (U = 1.7 eV on Mn)", "program": "dft", "known_error": "On oxides and halides with a U in our tests, it missed measured formation enthalpies by 0.03 eV per atom and volumes by 2% on average. Its competing phases and elements may have used any of our builds. Put on one zero, their energies agreed within 0.13 meV per atom in nine of ten, but about one magnetic run in fifty ended in another state."}, "notes": ["A learned potential took the relaxation's first steps, and DFT finished it. No distortion of lower symmetry was looked for, except any that an order of spins or orbitals brings, so the crystal may be unstable against one.", "The hull is built from a list of measured and predicted phases of these elements, in the same method. Most of those were relaxed by a learned potential and then loosely by DFT, which in a few left the potential's cell as it was.", "The energies of the metals with a U, and of O₂, F₂ and Cl₂, each have a shift that is fitted to measured formation enthalpies.", "A label such as Rb1 counts that element's sites, in the structure's order.", "The formation energy is relative to bcc Rb, fcc Ag, Mn's fitted energy and solid Br₂.", "Our list of phases has no other structure of this formula, so none was compared.", "Its gap is called direct or indirect in the zone of the magnetic cell, which is twice as large as the crystal's primitive cell and folds its bands.", "In our tests on five chlorides and bromides, the gap in r²SCAN with a U was up to 1.5 eV too narrow.", "r²SCAN+U+rVV10 can choose the wrong magnetic order, or give one to a crystal that really has none."], "caution": "Some of these results are doubtful; see the notes after them.", "structure": {"cell": {"a": 4.418, "b": 19.429, "c": 13.009}, "sites": [["Rb", "4a", 0, 0.1113, 0], ["Rb", "4a", 0, 0.1305, 0.3783], ["Ag", "4a", 0, 0.2282, 0.7047], ["Mn", "4a", 0, 0.4073, 0.1617], ["Br", "4a", 0, 0.0399, 0.7347], ["Br", "4a", 0, 0.314, 0.3267], ["Br", "4a", 0, 0.2941, 0.0527], ["Br", "4a", 0, 0.3634, 0.6901], ["Br", "4a", 0, 0.4788, 0.993]], "relaxed_in": "r²SCAN+U+rVV10 (U = 1.7 eV on Mn)", "before_relaxation": {"source": "a calculated one from the Alexandria database", "space_group": "Cmc2_1", "cell": {"a": 4.398, "b": 20.417, "c": 14.032}, "sites": [["Rb", "4a", 0, 0.1265, 0], ["Rb", "4a", 0, 0.1305, 0.3685], ["Ag", "4a", 0, 0.226, 0.7252], ["Mn", "4a", 0, 0.429, 0.1187], ["Br", "4a", 0, 0.0429, 0.706], ["Br", "4a", 0, 0.3034, 0.3355], ["Br", "4a", 0, 0.3131, 0.0627], ["Br", "4a", 0, 0.3547, 0.6844], ["Br", "4a", 0, 0.4916, 0.9654]]}}, "values": {"formation_energy_eV_per_atom": -1.393, "energy_above_hull_meV_per_atom": 29, "band_gap_eV": 3.27, "gap_is_direct": false, "least_direct_gap_eV": 3.28, "density_g_per_cm3": 4.36, "volume_Å3_per_atom": 31.02, "magnetic_order": "antiferromagnetic", "kind_of_order_is_decided_in_this_method": true, "net_moment_μB_per_formula_unit": 0.0, "dimensions_of_bonding": 3, "is_polar": true, "nearest_neighbours_Å": {"Mn–Br": 2.6, "Ag–Br": 2.63, "Rb–Br": 3.3}, "neighbours": {"Rb1 and Rb2": "8 Br at 3.30 to 3.80 Å [more Br from 4.24 Å]", "Ag": "5 Br (1 at 2.63, 2 at 2.84 and 2 at 3.00 Å) [distorted AgBr₅ square pyramid]", "Mn": "5 Br at 2.60 to 2.81 Å [MnBr₅ trigonal bipyramid]", "Br1": "2 Mn at 2.61 Å (115° apart) and 2 Rb at 3.72 and 3.80 Å", "Br2 and Br3": "1 Mn at 2.62 to 2.81 Å, 2 Ag at 2.84 to 3.00 Å and 3 Rb at 3.47 to 3.63 Å", "Br4": "1 Ag at 2.63 Å and 4 Rb (2 at 3.30 and 2 at 3.35 Å)", "Br5": "1 Mn at 2.60 Å and 4 Rb (2 at 3.39 and 2 at 3.41 Å)"}, "shortest_distances_of_other_pairs_Å": {"Ag–Mn": 3.48}, "lowest_mixture_of_other_formulas": [{"formula": "RbMnBr3", "space_group": "Pnma", "share_of_atoms": 0.556, "formation_energy_eV_per_atom": -1.585, "structure_is_by_analogy": true}, {"formula": "Rb2AgBr3", "space_group": "Pnma", "share_of_atoms": 0.333, "formation_energy_eV_per_atom": -1.481, "structure_is_from": "the Materials Project"}, {"formula": "AgBr", "space_group": "Fm-3m", "share_of_atoms": 0.111, "formation_energy_eV_per_atom": -0.436, "structure_is_from": "the Materials Project"}], "energy_above_that_mixture_meV_per_atom": 29}, "notes_on_the_results": {"notes": ["The crystal's relaxation moved far from the starting structure.", "Through its 5 Br, Ag shares edges with 2 Ag and 2 Mn. Through its 5 Br, Mn shares edges with 2 Ag, and corners with 2 Mn (Mn–Br–Mn 115°). That count leaves out Rb.", "Occupations of the d shells' natural orbitals, out of 1 for each spin, with U = 1.7 eV on Mn: Mn, majority 1.00 × 5 and minority 0.11, 0.06, 0.05, 0.03 × 2."]}, "run_times": {"relaxation_and_ground_state": ["The learned potential PET-OMat, first guess at the structure, which DFT may not use (18 atoms): 11 s on 4 vCPUs (AMD EPYC).", "r²SCAN+U+rVV10 single point, 5 runs (18 atoms, spin-polarised): from 38 s (20 k-points, light settings) to 52 s (20 k-points) on 4 vCPUs (Intel Xeon), summing to 4.0 min.", "r²SCAN+U+rVV10 single point, 16 runs (spin-polarised): from 17 s (18 atoms, 80 k-points) to 2.5 min (36 atoms, 40 k-points) on 16 vCPUs, summing to 13 min.", "r²SCAN+U+rVV10 relaxation, 2 runs (18 atoms, 20 k-points, spin-polarised): 10 s (2 steps) and 46 s (9 steps) on 16 vCPUs.", "r²SCAN+U+rVV10 single point with band energies, 2 runs (36 atoms, 40 k-points, spin-polarised): 1.9 min (bands at 10 k-points) and 6.2 min (bands at 55 k-points) on 16 vCPUs (Intel Xeon).", "Together these used 6.2 vCPU-hours."]}}